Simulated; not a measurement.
{"formula": "Fe7(PO4)6", "space_group": "P-1", "property": "effective masses", "method": {"name": "r²SCAN+U without spin–orbit coupling or phonons, as the bare bands' conductivity masses, averaged over each edge's carriers at 300 K", "program": "The DFT code and BoltzTraP2 26.3.1"}, "notes": ["A carrier's mass is the harmonic mean over directions.", "The distance to the next band is the least at one k-point, among the states within 0.1 eV of the edge.", "The moments are held in their order, which a real crystal may have lost at 300 K. Another order, even of nearly the same energy, can halve or double a heavy mass.", "Values are capped at 50 mₑ. A heavier mass is only rough, and the interpolation's noise can make it far too light.", "These masses can depend strongly on the U, and with the same U two codes differed by a quarter in one of our tests. Real carriers in such a crystal may hop as small polarons, which are left out.", "The remaining notes are on the crystal's structure and ground state.", "In our tests on oxides, the gap in r²SCAN with a U missed measured ones by 0.5 eV on average, and was about as often too wide as too narrow.", "r²SCAN+U can choose the wrong magnetic order, or give one to a crystal that really has none."], "caution": "Some of these results are doubtful; see the notes after them.", "structure": {"cell": {"a": 6.39, "b": 7.972, "c": 9.355, "alpha": 105.17, "beta": 108.33, "gamma": 101.52}, "sites": [["Fe", "1a", 0, 0, 0], ["Fe", "2i", 0.0446, 0.7228, 0.5294], ["Fe", "2i", 0.2817, 0.8108, 0.289], ["Fe", "2i", 0.3834, 0.4527, 0.1142], ["P", "2i", 0.0931, 0.5949, 0.8335], ["P", "2i", 0.2289, 0.1515, 0.7679], ["P", "2i", 0.3992, 0.2314, 0.3699], ["O", "2i", 0.0203, 0.1901, 0.6572], ["O", "2i", 0.0661, 0.5508, 0.6552], ["O", "2i", 0.1152, 0.7892, 0.9177], ["O", "2i", 0.1219, 0.5331, 0.1618], ["O", "2i", 0.2107, 0.9523, 0.7048], ["O", "2i", 0.2256, 0.2018, 0.9394], ["O", "2i", 0.2505, 0.2803, 0.4628], ["O", "2i", 0.2766, 0.0383, 0.2406], ["O", "2i", 0.3092, 0.5412, 0.9163], ["O", "2i", 0.3668, 0.7617, 0.5073], ["O", "2i", 0.4479, 0.365, 0.2852], ["O", "2i", 0.4559, 0.2699, 0.773]], "relaxed_in": "r²SCAN+U (U = 2.5 eV on Fe)", "starting_structure": "a calculated one from the Materials Project"}, "values": {"electron_mass_mₑ": "over 50", "electron_masses_by_direction_mₑ": {"at 6° from c": "over 50", "at 27° from [111]": "over 50", "at 14° from [1−10]": "over 50"}, "electron_density_of_states_mass_mₑ": 18, "effective_density_of_conduction_states_at_300_K_per_cm3": 1.9e+21, "distance_to_the_next_conduction_band_of_its_spin_eV": 0.1, "hole_mass_mₑ": "over 50", "hole_masses_by_direction_mₑ": {"at 23° from a": "over 50", "at 11° from b": "over 50", "at 6° from the normal to the ab plane": "over 50"}, "hole_density_of_states_mass_mₑ": 20, "effective_density_of_valence_states_at_300_K_per_cm3": 2.3e+21, "distance_to_the_next_valence_band_of_its_spin_eV": 0.06}, "ground_state": {"method": "r²SCAN+U", "program": "dft", "energy_above_hull_meV_per_atom": 0, "magnetic_order": "antiferromagnetic"}, "notes_on_the_results": {"notes": ["Electrons: 320 mₑ at 6° from c, 2000 at 27° from [111] and 4900 at 14° from [1−10], with a harmonic mean of 790. Their density-of-states mass, with all bands and valleys, is 17.9 mₑ. At the edge's own wavevector, the next band of its spin lies 0.11 eV higher. Among the states within 0.1 eV of the edge, that vertical distance falls to about 0.10 eV.", "Holes: 490 mₑ at 23° from a, 1600 at 11° from b and 5500 at 6° from the normal to the ab plane, with a harmonic mean of 1100. Their density-of-states mass, with all bands and valleys, is 20.3 mₑ. At the edge's own wavevector, the next band of its spin lies 0.07 eV lower. Among the states within 0.1 eV of the edge, that vertical distance falls to about 0.06 eV.", "The magnetic cell is twice as large as the crystal's primitive cell. That folds the bands, so the next band can be the same one, brought from another wavevector.", "The interpolation failed our checks on a uniform k-mesh of 80 points, so these masses are from one of 192, with any finer points near the band edges."], "on_the_method": {"known_error": "We have no test on magnets or on bands as narrow as its electrons' and holes', whose masses depend strongly on the functional and the U, and whose real carriers often hop as small polarons."}}, "run_times": {"this_property": ["r²SCAN+U single point with band energies, 12 runs (74 atoms, 48 k-points, spin-polarised): from 2.6 min (bands at 40 k-points) to 6.8 min (bands at 160 k-points) on 16 vCPUs (AMD EPYC), summing to 57 min.", "BoltzTraP2, band interpolation and Boltzmann transport, 2 runs (74 atoms, 30 bands): 3 s (42 irreducible k-points) and 5 s (100 irreducible k-points) on 4 vCPUs (AMD EPYC).", "Together these used 15 vCPU-hours."]}}